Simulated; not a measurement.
{"formula": "HfP2S6", "space_group": "Fdd2", "property": "doping limits", "method": {"name": "r²SCAN+rVV10 supercells of the charged native defects, at one k-point, corrected for their size, and set against HSE06's band edges", "program": "VASP 6.6.1, with our DFT code for the band edges and the permittivity, and pydefect 0.10.1 for the correction", "known_error": "Where two crystals' limits differed by 0.75 eV or more, the one with the lower value had reached the higher measured carrier density in 26 of 26 p-type pairs, mostly against three oxides, and 36 of 47 n-type ones, and in wide gaps the limits can be too hopeful by 0.7 eV or more."}, "notes": ["The limits are from vacancies of Hf, P and S; the vacancy of a whole P₂S₆ group; interstitial Hf, P and S; the antisites Hf on P, Hf on S, P on Hf, P on S, S on Hf and S on P. Net charges are in brackets, with any spin. The elements' usual charges are no guide here, so each is taken with its electrons paired at growing charges of both signs, up to one that is too great for it, and beyond 4 only as far as its ions' full charges lead. Unpaired electrons are tried where one of those states has a level for them. A listed state needn't be the defect's stable one anywhere in the gap, and at a high charge may include carriers that the host traps beside it. A defect that rebuilds its bonds in a way that wasn't calculated may cost less, which would make a limit too hopeful. No group was calculated as an interstitial. The supercell has 54 atoms, and its images lie 11.4 Å apart. There, at one mean-value k-point, away from Γ, VASP relaxed 226 defect structures with PBEsol, and then, with r²SCAN+rVV10, each defect's best at each charge that it held. A relaxation stops, often at its first step in the second functional, once it is predicted to gain under 4 meV more in the first or 8 meV in the second, and that gain is counted. One that runs out of steps may have up to 50 meV left. The size correction (after Kumagai and Oba) uses a static permittivity of 5.4 to 10.0 by axis.", "A limit is the Fermi level at which the first of these native defects costs nothing, and says nothing of whether a dopant dissolves or is shallow.", "The remaining notes are on the crystal's structure and ground state.", "The gap in r²SCAN+rVV10 is typically 20 to 30% too narrow, by our tests."], "caution": "Some of these results are doubtful; see the notes after them.", "values": {"host_band_gap_eV": 3.25, "p_type_limit_above_valence_band_eV": null, "n_type_limit_below_conduction_band_eV": null, "growth_for_these_limits": "the best for each doping"}, "structure": {"cell": {"a": 7.678, "b": 11.352, "c": 21.563}, "sites": [["Hf", "8a", 0, 0, 0], ["P", "16b", 0.1121, 0.0615, 0.1615], ["S", "16b", 0.0137, 0.2226, 0.9858], ["S", "16b", 0.0091, 0.2254, 0.1694], ["S", "16b", 0.012, 0.2726, 0.331]], "relaxed_in": "r²SCAN+rVV10", "starting_structure": "a calculated one from the Materials Project"}, "ground_state": {"method": "r²SCAN+rVV10", "program": "our DFT code", "energy_above_hull_meV_per_atom": 0, "magnetic_order": "none"}, "notes_on_the_results": {"notes": ["Aligned by the mean electrostatic potential, HSE06's valence-band top lies 0.36 eV below r²SCAN+rVV10's, and its conduction-band bottom 0.28 eV above r²SCAN+rVV10's, whose gap is 2.60 eV with the supercell's settings. These values leave out spin–orbit coupling, which hardly changes the ground state's gap. HSE06 can make a gap this wide too narrow, and both limits too hopeful. In our tests the limits were up to 0.7 eV too hopeful in main-group oxides and nitrides, and the gaps fell shortest in salts, while those of titanates and a tantalate were about right. The chemical potentials are bounded by the crystal's competing phases, calculated in our DFT code with r²SCAN+rVV10 at 0 K. Any lower form of its own formula is ignored.", "p-type limit: not settled, since the whole cell rearranged around interstitial Hf (4+), one form of interstitial P (5+), one form of Hf on P (3+) and one form of P on S (5+), which might pin first. The structures that did settle put it at 0.00 eV or more, counted from the valence-band top into the gap. Only with the Fermi level at that value would interstitial P (3+) cost nothing. This is with chemical potentials, counted from the elements at 0 K, of −5.06 eV for Hf, −0.44 eV for P and −0.18 eV for S, in equilibrium with solid HfS₂ from the Materials Project and solid HfP₂S₇ (structure by analogy). The limit depends on how stable solid HfP₂S₇ really is, for which only a predicted structure was used.", "In that growth, with the Fermi level at the valence-band top, the formation energies, in the order in which the donors would pin it, are 0.01 eV for interstitial P (3+), 0.13 eV for interstitial S (2+), 0.88 eV for interstitial P (5+), 0.49 eV for interstitial P (2+, spin 1/2), 0.65 eV for the S vacancy (2+), 0.41 eV for P on Hf (+), 2.29 eV for P on S (5+), 0.49 eV for interstitial S (+, spin 1/2), 1.56 eV for P on S (3+), 2.26 eV for S on Hf (4+), 0.83 eV for the P vacancy (+), 1.67 eV for P on S (2+, spin 1/2), 2.85 eV for Hf on P (3+), 0.98 eV for the S vacancy (+, spin 1/2), 2.15 eV for Hf on S (2+), 1.10 eV for S on P (+), 2.20 eV for Hf on P (2+, spin 1/2), 1.13 eV for interstitial P (+), 2.65 eV for the Hf vacancy (2+), 1.52 eV for P on S (+), 3.07 eV for S on Hf (2+), 1.97 eV for Hf on P (+), 2.63 eV for S on Hf (+, spin 1/2) and 2.66 eV for the Hf vacancy (+, spin 1/2). Where a defect costs more at a greater charge, by these energies it never takes that charge with the Fermi level in the gap. For the Hf vacancy (4+), the P₂S₆ vacancy (2+), the P₂S₆ vacancy (4+), interstitial Hf (2+), a lower form of interstitial P (+), a lower form of Hf on S (2+), Hf on S (4+), Hf on S (6+), Hf on S (+) and P on S (7+) there is only a rough estimate from PBEsol, by which each would pin the Fermi level later. Interstitial P (3+) has 3 S at 2.17 to 2.29 Å.", "n-type limit: not settled, since the whole cell rearranged around the S vacancy (4−), interstitial Hf (4−), interstitial S (4−), P on Hf (3−), one form of S on Hf (4−), S on Hf (6−) and one form of S on P (5−), which might pin first. The structures that did settle put it at 0.17 eV or more, counted from the conduction-band bottom into the gap. With the Fermi level at that value, P on Hf (−) and P on S (3−) cost nothing. This is with chemical potentials, counted from the elements at 0 K, of −4.72 eV for Hf, −0.11 eV for P and −0.35 eV for S, in equilibrium with solid HfS₂ from the Materials Project.", "In that growth, with the Fermi level at the conduction-band bottom, the formation energies, in the order in which the acceptors would pin it, are −0.17 eV for P on Hf (−), −0.50 eV for P on S (3−), −0.38 eV for the Hf vacancy (4−), −0.19 eV for interstitial S (2−), 0.02 eV for the Hf vacancy (3−, spin 1/2), 0.03 eV for interstitial P (3−), 0.20 eV for the S vacancy (2−), 0.31 eV for interstitial P (2−, spin 1/2), 0.55 eV for the P vacancy (3−), 0.58 eV for S on P (3−), 0.48 eV for S on Hf (2−), 0.24 eV for P on S (−), 1.48 eV for S on P (6−, spin 1/2), 1.18 eV for the P vacancy (4−, spin 1/2), 1.29 eV for S on Hf (4−), 0.33 eV for interstitial P (−), 1.70 eV for S on P (5−), 1.76 eV for the P vacancy (5−), 1.47 eV for S on P (4−, spin 1/2), 2.70 eV for S on P (7−), 1.26 eV for S on Hf (3−, spin 1/2), 1.08 eV for the Hf vacancy (2−, spin 1), 0.62 eV for the S vacancy (−, spin 1/2), 1.33 eV for S on P (2−, spin 1/2), 0.71 eV for interstitial S (−, spin 1/2), 0.98 eV for the P vacancy (−), 2.07 eV for interstitial Hf (2−), 1.33 eV for S on P (−), 1.42 eV for Hf on P (−), 1.73 eV for S on Hf (−, spin 1/2), 5.61 eV for Hf on S (2−), 3.18 eV for interstitial Hf (−, spin 1/2) and 6.49 eV for Hf on S (−, spin 1/2). Where a defect costs more at a greater charge, by these energies it never takes that charge with the Fermi level in the gap. For the Hf vacancy (−), the P vacancy (2−), the P₂S₆ vacancy (2−), the P₂S₆ vacancy (4−), a lower form of interstitial Hf (2−), a lower form of Hf on P (−), Hf on P (3−), a lower form of Hf on S (2−), Hf on S (4−) and Hf on S (3−) there is only a rough estimate from PBEsol, by which each would pin the Fermi level later. P on Hf (−) has 6 S at 2.43 to 2.55 Å and 2 P at 3.00 Å, where Hf had 6 S at 2.55 Å and 2 P at 3.06 Å.", "The P vacancy (3+), the P vacancy (2+), the S vacancy (4+), the S vacancy (3+), interstitial P (4+), interstitial S (4+), interstitial S (3+), P on Hf (3+), P on Hf (2+), P on S (4+), S on Hf (3+), S on P (3+) and S on P (2+) are left out, since each doesn't hold that charge here, and takes electrons from the valence band or from distant atoms. P on S (2−) is left out, since it doesn't hold that charge here, and gives electrons to the conduction band or to distant atoms. Whether a defect holds a charge was tested only in PBEsol or r²SCAN, so a state that is left out might be held with the Fermi level between r²SCAN's band edge and HSE06's. A hole or an electron in a wide orbital that is made of a band's own states is taken to move with that band's edge from r²SCAN to HSE06. The formation energies above include that change, which is 0.73 eV for Hf on P (3+), 0.36 eV for Hf on P (2+, spin 1/2), 0.73 eV for S on Hf (2+) and 0.36 eV for S on Hf (+, spin 1/2).", "Another form of this crystal is 4 meV per atom lower, so this one may be unstable to a distortion that this supercell can't hold."]}, "run_times": {"this_property": ["Our DFT code, r²SCAN single point, 2 runs (18 atoms): 12 s (24 k-points) and 31 s (96 k-points) on 4 vCPUs (AMD EPYC).", "Our DFT code, r²SCAN single point with band energies, 2 runs (18 atoms, 24 k-points): 13 s (bands at 31 k-points) and 16 s (bands at 54 k-points) on 16 vCPUs (AMD EPYC).", "Our DFT code, r²SCAN single point with band energies, 2 runs (18 atoms): 20 s (24 k-points, bands at 10 k-points) and 27 s (63 k-points, bands at 4 k-points) on 4 vCPUs (AMD EPYC).", "Our DFT code, HSE06 single point with band energies (18 atoms, 24 k-points, bands at 4 k-points): 3.0 min on 16 vCPUs (AMD EPYC).", "Our DFT code, r²SCAN DFPT Γ-point phonons, permittivity and Born charges with their ground state (18 atoms, 32 k-points, further k-points of its own for the field's response): 75 s on 16 vCPUs (AMD EPYC).", "pydefect, finite-size charge corrections, 284 runs: 2 to 4 s each on 4 vCPUs, summing to 14 min.", "Its runs, timed or not, include those on the perfect crystal, and any on an element, but not those behind its hull of competing phases."]}}